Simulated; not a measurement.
{"formula": "SrPt3P", "space_group": "Cmcm", "property": "electric field gradients and quadrupole couplings", "method": {"name": "r²SCAN", "program": "dft", "known_error": "In our tests on 74 crystals, 83 quadrupole couplings of various elements lay typically 10% from the measured ones, and within 25% four times in five, though small ones can be far off."}, "notes": ["The gradients are for atoms at rest. Vzz is the tensor's principal value of largest size. A coupling is the size of eQVzz/h, for the isotope's tabulated quadrupole moment Q (Stone, IAEA, INDC(NDS)-0833, 2021). A site's number counts its element's sites in the structure's order.", "Spin–orbit coupling is left out, which can move the gradients at and beside Pt. In our tests it moved some heavy elements' by next to nothing, and Bi's in Bi₂Se₃ by over half."], "caution": "Some of these results are doubtful; see the notes after them.", "structure": {"cell": {"a": 5.721, "b": 10.698, "c": 6.012}, "sites": [["Sr", "4c", 0, 0.2471, 0.25], ["Pt", "4c", 0, 0.6837, 0.25], ["Pt", "8e", 0.2534, 0, 0], ["P", "4c", 0, 0.8932, 0.25]], "relaxed_in": "r²SCAN", "starting_structure": "a calculated one from the Alexandria database"}, "values": {"sites": {"Sr": {"Vzz_1e21_V_per_m2": 1.86, "asymmetry": 0.72, "Vzz_axis": "along b", "isotope": "87Sr", "quadrupole_coupling_size_MHz": 13.7, "highest_NQR_line_MHz": 2.19}, "Pt1": {"Vzz_1e21_V_per_m2": null}, "Pt2": {"Vzz_1e21_V_per_m2": null}, "P": {"Vzz_1e21_V_per_m2": -2.86, "asymmetry": 0.8}}}, "ground_state": {"method": "r²SCAN", "program": "dft", "energy_above_hull_meV_per_atom": 33, "magnetic_order": "none"}, "notes_on_the_results": {"notes": ["In 10²¹ V/m², Vzz comes out as −21.8 (asymmetry 0.50) at Pt1 and +12.6 (asymmetry 0.01) at Pt2. That isn't given as a value, since it's what is left of large parts that cancel, on which our codes have disagreed.", "At P, a coarser mesh of k-points may change the gradient by up to a quarter, or by 0.04 × 10²¹ V/m² where it is small.", "The remaining notes are on the crystal's structure and ground state.", "The crystal lies 33 meV per atom above another structure of this formula, one from our own calculations in space group P4/nmm."]}, "run_times": {"this_property": ["r²SCAN single point with electric field gradients, 2 runs (10 atoms): 19 s (1,152 k-points) and 34 s (2,160 k-points) on 16 vCPUs (Intel Xeon)."]}}